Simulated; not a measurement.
{"formula": "Rb2CoS2", "space_group": "Ibam", "property": "altermagnetism and spin splitting", "method": {"name": "r²SCAN+rVV10", "program": "dft", "known_error": "Its classing of a given order agreed with a second analysis for all 137 antiferromagnets in our tests, so it is as sure as the calculated order and structure."}, "notes": ["These values belong to the calculated collinear order, which may well not be the real one, and another order would have others.", "The remaining notes are on the crystal's structure and ground state.", "Without a U, the gap in r²SCAN+rVV10 of a compound with moments on an open d shell can be several times too narrow.", "r²SCAN+rVV10 can choose the wrong magnetic order, or give one to a crystal that really has none."], "structure": {"cell": {"a": 6.887, "b": 13.056, "c": 6.135}, "sites": [["Rb", "8j", 0.1609, 0.352, 0], ["Co", "4a", 0, 0, 0.25], ["S", "8j", 0.175, 0.0966, 0]], "relaxed_in": "r²SCAN+rVV10", "starting_structure": "a calculated one from the Materials Project"}, "values": {"is_altermagnet": false, "largest_spin_moment_within_a_sphere_μB": 2.26}, "ground_state": {"method": "r²SCAN+rVV10", "program": "dft", "energy_above_hull_meV_per_atom": 0, "magnetic_order": "antiferromagnetic"}, "notes_on_the_results": {"notes": ["In the calculated order, spins are opposed in all of the Co–Co pairs at 3.07 Å. The real crystal's pattern can be another.", "It isn't an altermagnet, since an inversion takes one spin's atoms to the other's, which makes the two spins' bands the same at every k-point. None of the orders that were searched is one."]}}